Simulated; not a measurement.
{"formula": "Ga3HfCl7", "space_group": "Cm", "property": "band gap", "method": {"name": "HSE06, without phonons or spin–orbit coupling, but for the values that name the coupling", "program": "dft", "known_error": "In our tests on 31 oxides and halides of Zn, Cd, Ga, In, Ge, Sn or Sb, HSE06's gap was nearly always narrower than the measured one, by 0.55 eV on average."}, "notes": ["HSE06's band edges were sought on its k-mesh, at points where the ground state's bands lie at or near their edges, and where its own levels pointed to a narrower gap. So a place that symmetry doesn't fix is usually taken from those bands, and is only rough.", "The change that spin–orbit coupling makes to the gap is from HSE06 made self-consistent with it.", "Coordinates of k are in the reciprocal axes of the conventional cell."], "caution": "The crystal's structure or ground state is in some doubt; see the notes after the results.", "values": {"band_gap_eV": 3.51, "gap_type": "indirect", "valence_top_at": "zone-boundary point k = (0.5, 0.5, 0)", "conduction_bottom_at": "near k = (0.4, 0.53, −0.33)", "least_direct_gap_eV": 3.58, "least_direct_gap_at": "zone-boundary point k = (0.5, 0.5, 0)", "band_gap_with_spin_orbit_eV": 3.47, "least_direct_gap_with_spin_orbit_eV": 3.57}, "structure": {"cell": {"a": 9.758, "b": 9.741, "c": 6.732, "beta": 113.3}, "sites": [["Ga", "2a", 0, 0, 0], ["Ga", "4b", -0.0467, 0.2374, 0.548], ["Hf", "2a", 0.4452, 0, 1.0536], ["Cl", "2a", -0.0562, 0, 0.3174], ["Cl", "2a", 0.3016, 0, 0.2926], ["Cl", "2a", 0.5864, 0, 0.8299], ["Cl", "4b", 0.1065, 0.3211, 0.2905], ["Cl", "4b", 0.2779, 0.1803, 0.8432]], "relaxed_in": "r²SCAN+rVV10", "starting_structure": "a calculated one from the Alexandria database"}, "ground_state": {"method": "r²SCAN+rVV10", "program": "dft", "energy_above_hull_meV_per_atom": 83, "band_gap_eV": 2.91, "band_gap_with_spin_orbit_eV": 2.86, "magnetic_order": "none"}, "notes_on_the_results": {"notes": ["The remaining notes are on the crystal's structure and ground state.", "The crystal's relaxation moved far from the starting structure.", "The crystal's strongest bonds, judged by their lengths, formed chains before its relaxation, and now form a three-dimensional network."]}, "run_times": {"this_property": ["HSE06 single point with band energies, 2 runs (11 atoms): 17 s (12 k-points, bands at 1 k-point) and 36 s (36 k-points, bands at 6 k-points) on 16 vCPUs (Intel Xeon).", "HSE06+SOC single point with band energies (11 atoms, 12 k-points, bands at 1 k-point): 98 s on 16 vCPUs (Intel Xeon).", "Together these used 40 vCPU-minutes."]}}